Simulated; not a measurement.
{"material": "amorphous In₂O₃", "defect": "Eu in place of In", "method": "These results are calculated by density functional theory, in the hybrid HSE06 unless a key names another functional. The film is modelled by 6 periodic cells, with no surface, which were chosen from 8 for a low energy and a wide gap. First the learned potential PET-MAD-S 1.6 quenched them from the melt at about 60 K/ps, with springs to keep hot anions from pairing. r²SCAN then aged each by keeping whichever of over 100 local disturbances lowered it, and r²SCAN+rVV10 relaxed it to zero stress. Plain r²SCAN then relaxed its atoms once more. Each site is a random In atom of a cell. The film only relaxes about the defect, and isn't melted or annealed with it, so an impurity that was there during growth may be bonded otherwise. Our plane-wave PAW DFT code relaxed each charge at fixed volume and spin, first in r²SCAN (500 eV) from distorted starts and from the neighbouring charges' structures, and then in HSE06 (450 eV) from the best of those, at the k-point (¼, ¼, ¼), with Γ too for the band edges. Spin–orbit coupling and zero-point motion are left out. Charged cells have Kumagai and Oba's correction, and vertical levels that of Gake et al., both in our own code, with the film's dielectric constants from perturbation theory in r²SCAN, at Γ in one to three of its cells.", "known_error": "In our tests, mostly on vacancies, H and main-group guests in oxides and nitrides, a site's thermodynamic level in HSE06 moved by 0.05 eV in VASP at the same structures (root mean square), by 0.2 in a cell four times as large, and by 0.2 with 60% more starts, which moved a mean of six sites by 0.1. Most hardly moved, and a few by 1 eV or more. Those starts moved HSE06's vertical levels by 0.4 eV, and formation energies in both HSE06 and r²SCAN by 0.2, apart from two sites in Si₃N₄. Where we compared them, HSE06's gaps of such cells lay from about 1.5 eV under measured ones (SiO₂ and AlN) to about 1 over (Nb₂O₅), so whether a level near an edge is in a real film's gap isn't settled.", "check_against_measurements": "In HSE06, eleven vertical levels in amorphous oxides were 0.9 eV from measured absorption, photoemission and detrapping energies (root mean square), which misses our bar of 0.6, though an absorption also has the attraction that these leave out. The error in a change was 1.2 eV, against 2.1 for predicting none. HSE06's thermodynamic levels in two silicate glasses failed against redox potentials in melts: under 80% of pairs were in order, and changes were worse than predicting none. A melt compensates each charge and these cells don't, and the errors follow the defect's charge, by about 1 eV for each unit.", "warnings": ["Where a relaxed state has an unpaired hole on the film's anions, its spin was only tried parallel to the 4f shell's."], "definitions": "A level is the Fermi level at which two relaxed charges are equal in energy, whatever barrier lies between them. A vertical level keeps the atoms of its first charge, and has no attraction between electron and hole. Each method's edges are its own highest filled and lowest empty levels of the same cell with nothing added. They can be tail states, and they and the film's own traps can lie on the miscoordinated atoms that a fast quench leaves. U is the level at which a charge gains an electron less that at which it loses one. It is given only at sites where every carrier is on or beside the defect, and the spin on the Eu changes in both steps with no bond between anions made or broken, so its mean needn't be the difference of the mean levels. A carrier counts as spread if under about half of it lies in a sphere of 15 atoms' volume. So small a cell can't hold a shallow, hydrogen-like state. A state with no unpaired electron is spin-restricted. Each method has its own state of each charge, which is the lowest that it found, except that one with a spread carrier has to be 0.7 eV lower to count, and one with a carrier trapped elsewhere 0.5 eV. Charges that weren't tried can be lower, as the film itself can trap further carriers. A bond is any contact within 0.45 Å of the covalent radii's sum that no third atom bridges at over 80°. Formation energies have the Fermi level at the method's own valence edge, and exchange atoms with distorted bcc Eu and tetragonal In. They leave out what the glass itself gained, where undoing the defect shows a gain. If the Eu held all the change, its formal valence would be the charge plus 3.", "charges_tried": ["+1", "0", "−1"], "sites": 6, "levels": [{"charges": "+1/0", "above_valence_edge_in_hse06_ev": {"mean": 0.58, "standard_deviation": 0.24, "sites": 6}, "below_conduction_edge_in_hse06_ev": {"mean": 1.54, "standard_deviation": 0.27, "sites": 6}, "above_valence_edge_by_site_in_hse06_ev": [0.83, 0.59, 0.59, 0.12, 0.65, 0.72], "above_valence_edge_where_all_carriers_are_on_or_beside_the_defect_in_hse06_ev": {"mean": 0.43, "standard_deviation": 0.27, "sites": 3}, "above_valence_edge_in_r2scan_ev": {"mean": 0.05, "standard_deviation": 0.12, "sites": 6}, "notes_on_hse06": ["At 3 of the 6 sites a carrier lies mainly on the film's atoms beyond the defect's first neighbours at charge +1, in a trap that the film has anyway or that the defect made.", "At 3 of the 6 sites the spin changes on the atoms beside the Eu, and hardly on the Eu itself."]}, {"charges": "0/−1", "above_valence_edge_in_hse06_ev": null, "below_conduction_edge_in_hse06_ev": null, "above_valence_edge_by_site_in_hse06_ev": [null, null, null, null, null, null], "notes_on_hse06": ["At all 6 sites there is no value, as a carrier is spread over the cell at charge −1."]}], "vertical_levels": [{"from_charge": "+1", "to_charge": "0", "above_valence_edge_in_hse06_ev": {"mean": 2.05, "standard_deviation": 0.35, "sites": 3}, "below_conduction_edge_in_hse06_ev": {"mean": 0.08, "standard_deviation": 0.3, "sites": 3}, "above_valence_edge_by_site_in_hse06_ev": [null, 1.82, 2.46, 1.87, null, null], "notes_on_hse06": ["At 3 of the 6 sites there is no value, as a carrier lay away from the defect, the orbital nearest the gap wasn't the defect's, the changed state wasn't found on it, or a calculation failed. The mean leaves such sites out.", "At 1 of the 6 sites it lies within the conduction band."]}], "states_in_hse06": [{"charge": "+1", "sites_by_where_its_carriers_lie": {"some trapped elsewhere in the film": 3, "on or beside the defect": 3}, "sites_where_it_is_the_lowest_of_the_charges_tried_somewhere_in_the_gap": 6, "sites_by_unpaired_electrons": {"7": 6}, "sites_by_element_with_most_spin": {"Eu": 6}, "the_guests_spin_and_bonds_are_of": "the 3 of these sites with no carrier elsewhere", "spin_on_the_added_Eu_where_the_state_has_unpaired_electrons": {"mean": 6.0, "standard_deviation": 0.01, "sites": 3}, "bonds_of_the_added_Eu": {"O": {"mean_number": 6.7, "mean_length_angstrom": 2.37}}, "formation_energy_in_r2scan_ev": {"mean": -3.05, "standard_deviation": 0.21, "sites": 6}}, {"charge": "0", "sites_by_where_its_carriers_lie": {"on or beside the defect": 6}, "sites_where_it_is_the_lowest_of_the_charges_tried_somewhere_in_the_gap": 6, "sites_by_unpaired_electrons": {"6": 6}, "sites_by_element_with_most_spin": {"Eu": 6}, "spin_on_the_added_Eu_where_the_state_has_unpaired_electrons": {"mean": 6.01, "standard_deviation": 0.0, "sites": 6}, "bonds_of_the_added_Eu": {"O": {"mean_number": 6.5, "mean_length_angstrom": 2.38}}, "formation_energy_in_r2scan_ev": {"mean": -3.0, "standard_deviation": 0.16, "sites": 6}}, {"charge": "−1", "sites_by_where_its_carriers_lie": {"some spread over the cell": 6}, "sites_where_it_is_the_lowest_of_the_charges_tried_somewhere_in_the_gap": 0}], "film": {"cells": 6, "atoms_in_a_cell": {"In": 42, "O": 63}, "atoms_of_all_its_cells_by_number_of_bonds_in_r2scan": {"In": {"4": 3, "5": 90, "6": 153, "7": 6}, "O": {"3": 90, "4": 288}}, "density_in_r2scan_rvv10_g_per_cm3": 7.04, "static_dielectric_constant_in_r2scan": 15.31, "electronic_dielectric_constant_in_r2scan": 4.63, "gap_in_hse06_ev": 2.12, "gap_in_r2scan_ev": 1.12, "cells_found_to_trap_one_hole_stably_with_nothing_added_in_hse06": "6 of 6", "level_of_that_hole_above_valence_edge_in_hse06_ev": {"mean": 0.68, "standard_deviation": 0.09, "sites": 6}, "cells_found_to_trap_one_electron_stably_with_nothing_added_in_hse06": "0 of 6"}, "run_times": ["a batch of r²SCAN relaxations in our DFT code, 75 runs (105 atoms): 16 to 1,093 s each on 16 vCPUs (AMD EPYC).", "a batch of r²SCAN single points in our DFT code, 6 runs (105 atoms): 11 to 14 s each on 16 vCPUs (AMD EPYC).", "a batch of HSE06 relaxations in our DFT code, 32 runs (105 atoms): 71 to 3,589 s each on 16 vCPUs (AMD EPYC).", "a batch of HSE06 single points in our DFT code, 9 runs (105 atoms): 35 to 456 s each on 16 vCPUs (AMD EPYC)."]}